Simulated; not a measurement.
{"material": "amorphous SiO₂/largely crystalline HfO₂ with an oxide layer of 75% V and 25% Be", "family": "dipole layers between amorphous silica and largely crystalline hafnia", "design": {"dopant": "Be", "codopant": "V", "share": 75}, "added_cations_1e14_per_cm2": {"Be": 1.81, "V": 5.44}, "method": "Learned potentials made this structure. NEP89 quenched the two films, and PET-MAD relaxed them, and then, with every mass set to 25 u, melted the middle of the stack at 5000 K, held it at 3200 K for 4.5 ps, cooled it to 1400 K in 9 ps and then to 100 K, and relaxed it. r²SCAN at 500 eV (PAW, Γ point, dipole correction) then relaxed it for up to 12 steps, towards 0.12 eV/Å. Atoms tagged 0 stayed where the potentials put them, and those tagged 2 moved as one body. The undoped stacks' and crystalline oxides' values were calculated beforehand in the DFT code, with the same PAW files. A threshold shift is the vacuum step of a blank, which is the same stack with a layer of HfO₂, less this stack's.", "check_against_measurements": "This method missed its check: for six elements, differences between mean shifts were 0.32 V off, where 0.25 was allowed and predicting no change gives 0.44. That supports a large change's direction, and not its size. The other quantities are unchecked. No measured shift was compared for Be. No measured shift was compared for V.", "limits": "There is no silicon channel, gate metal or fixed charge, and the layer was put at the interface by hand. The potentials have no explicit long-range electrostatics. PET-MAD's energies favour large dipoles more than r²SCAN's do, so it probably exaggerates differences between layers. The slab's free faces can set its gap. The melt's height is fixed by an assumed volume for each oxide, which the added thickness mostly repeats.", "note": "This is one small glass. Its step scatters from glass to glass by 0.6 to 1.2 V, depending on the layer, so only the mean of many is a prediction. A state's shares are as the DFT code divides it among the atoms, and another division would give other shares.", "zero_of_the_shifts": "The blank only adds HfO₂ to HfO₂, which should shift nothing, yet its vacuum step lies 0.26 ± 0.05 V from that of the stack with no layer, for an unknown cause. So the zero of these shifts is unsure by about that much, and those from the blank were mostly more negative than the measured ones.", "threshold_shift_of_all_cells_V": {"mean": 0.0, "standard_error": 0.072, "cells": 127, "mean_from_the_stack_with_no_layer": 0.265}, "r2SCAN": {"vacuum_step_hafnia_less_silica_eV": -2.041, "slab_gap_eV": 1.783, "highest_filled_state_shares": {"O": 0.95, "Si": 0.03, "Hf": 0.0, "V": 0.0, "Be": 0.02}, "lowest_empty_state_shares": {"O": 0.24, "Si": 0.0, "Hf": 0.02, "V": 0.73, "Be": 0.0}, "threshold_shift_V": 0.54, "largest_force_left_eV_per_angstrom": 0.085, "dopants": {"Be": {"effective_coordination_number": 2.87, "oxygen_bond_angstrom": 1.545, "share_of_its_oxygens_on_Si": 0.67, "share_of_its_oxygens_on_Hf": 0.17}, "V": {"effective_coordination_number": 4.07, "oxygen_bond_angstrom": 1.74, "share_of_its_oxygens_on_Si": 0.12, "share_of_its_oxygens_on_Hf": 0.62}}, "Si_O_Si_bridges": 42, "oxygens_on_one_Si": 12, "O_O_bonds": 0}, "structure_from_the_learned_potentials": {"cell_angstrom": [10.5, 10.5, 29.0], "elements": "O Si O O O O Si O O O Si O O O Si O O Si O Si O Si O O O Si O Si Si O Si Si O O O O Si O O O O O Si O O O O O Si Si Si Si O O O O O O O O Si O O Si Si Si O O Si O Si O O Hf O Hf Hf Hf Hf O Hf O Hf Hf O O Hf O Hf O Hf O Hf O O Hf O O O Hf O Hf O O O O O O O O O O Hf O O O O O O O O O O O Hf Hf Hf O Hf O O Hf O O O O Hf O Hf O Hf O O O O V V O V O V V O O Be O O O O O O O O O Be O O V O", "tags": "0101000010011010010001010111010000100011110111101101010110111110100100111122112212211212121122221111122122211221212221111222122111121211122221211111111111111111111111111", "positions_angstrom": [[2.121, 7.28, 5.153], [6.435, 8.542, 9.894], [10.264, 1.556, 7.888], [4.309, 9.799, 16.641], [2.691, 8.242, 7.642], [8.355, 8.876, 6.707], [4.831, 10.38, 6.036], [0.05, 10.174, 5.927], [5.64, 3.088, 12.797], [6.27, 8.581, 8.275], [0.687, 0.964, 6.664], [2.626, 8.82, 11.278], [1.551, 2.652, 9.717], [10.127, 7.461, 5.524], [1.221, 8.059, 11.117], [0.096, 8.623, 7.94], [5.405, 4.219, 6.302], [5.99, 5.49, 9.998], [1.073, 3.748, 7.492], [0.381, 2.865, 8.647], [3.674, 9.359, 5.458], [8.737, 4.202, 10.778], [3.021, 3.514, 5.629], [7.827, 9.236, 10.346], [0.8, 4.905, 5.169], [4.384, 3.966, 12.221], [6.993, 7.606, 14.567], [5.966, 4.004, 16.147], [0.868, 6.426, 5.736], [7.353, 4.603, 10.023], [1.425, 3.586, 5.917], [3.498, 0.993, 8.259], [4.831, 1.484, 5.562], [4.603, 10.494, 7.629], [7.076, 3.738, 14.957], [6.742, 6.724, 6.545], [9.913, 8.779, 6.477], [4.023, 2.496, 7.861], [3.367, 0.878, 9.851], [1.532, 1.038, 11.79], [9.245, 0.615, 11.664], [9.662, 5.451, 11.246], [6.857, 8.356, 6.789], [4.842, 4.874, 10.955], [0.908, 7.116, 12.372], [9.638, 3.416, 9.63], [6.417, 6.998, 10.386], [1.055, 6.288, 7.355], [10.426, 5.845, 12.636], [8.489, 7.742, 14.018], [1.317, 7.613, 8.245], [9.007, 9.56, 11.418], [0.813, 2.128, 5.514], [10.444, 9.006, 10.877], [2.126, 0.716, 7.406], [4.651, 7.882, 12.737], [3.675, 4.871, 13.402], [6.137, 9.443, 5.793], [8.231, 3.561, 12.271], [1.408, 7.177, 9.767], [4.136, 9.081, 11.807], [3.979, 0.016, 12.624], [3.307, 2.884, 11.677], [5.452, 5.758, 6.916], [6.966, 3.919, 13.282], [3.242, 7.932, 6.124], [4.287, 6.706, 6.309], [5.176, 9.293, 10.582], [4.372, 2.923, 6.318], [5.309, 5.519, 8.522], [2.472, 1.885, 10.759], [5.229, 5.462, 15.989], [6.344, 6.86, 18.198], [5.311, 6.652, 14.116], [2.756, 3.346, 21.826], [4.506, 4.761, 22.312], [2.919, 2.736, 16.354], [2.705, 3.14, 19.605], [4.506, 10.008, 22.326], [6.26, 5.873, 22.032], [4.617, 0.325, 18.506], [9.755, 3.343, 21.83], [1.006, 4.758, 22.312], [2.7, 8.184, 19.794], [9.287, 7.17, 17.958], [2.756, 0.621, 22.03], [9.88, 8.25, 19.735], [4.505, 8.634, 23.797], [9.936, 3.206, 19.671], [8.002, 3.385, 23.785], [1.03, 0.394, 18.407], [2.647, 9.624, 18.402], [9.757, 2.092, 23.414], [2.755, 8.595, 21.842], [4.502, 3.389, 23.783], [1.007, 10.006, 22.326], [9.842, 3.418, 15.606], [4.55, 9.699, 20.173], [9.489, 4.449, 18.039], [8.006, 5.766, 18.591], [4.893, 2.809, 16.174], [8.008, 4.758, 22.316], [1.006, 6.193, 23.843], [7.968, 4.418, 20.129], [4.506, 0.95, 23.842], [6.253, 3.348, 21.828], [6.254, 8.596, 21.842], [0.284, 6.162, 16.337], [8.191, 9.798, 20.141], [1.007, 0.948, 23.844], [1.009, 3.387, 23.783], [1.029, 7.163, 19.754], [2.756, 7.34, 23.421], [3.26, 7.216, 17.787], [8.012, 6.192, 23.846], [9.756, 0.615, 22.034], [6.258, 0.621, 22.032], [3.772, 7.607, 15.258], [1.12, 3.371, 17.681], [1.924, 4.272, 15.48], [1.011, 4.353, 20.193], [9.757, 5.871, 22.028], [9.754, 8.592, 21.841], [4.506, 6.194, 23.841], [6.278, 8.252, 19.763], [8.005, 10.006, 22.328], [6.256, 2.096, 23.413], [10.287, 9.27, 17.941], [4.612, 5.769, 18.294], [7.859, 1.888, 20.245], [1.014, 1.868, 19.811], [2.757, 2.097, 23.412], [4.463, 1.974, 19.899], [2.755, 5.873, 22.027], [1.873, 9.751, 14.032], [2.932, 1.684, 14.633], [6.158, 3.101, 19.718], [8.006, 0.947, 23.847], [9.758, 7.339, 23.421], [1.006, 8.634, 23.797], [6.258, 7.342, 23.423], [8.044, 7.17, 20.104], [8.001, 8.633, 23.799], [6.397, 1.592, 18.304], [1.438, 8.54, 16.213], [10.092, 1.584, 15.333], [2.496, 0.559, 13.415], [9.254, 6.349, 13.678], [10.37, 7.898, 16.631], [3.41, 4.171, 17.965], [3.213, 8.486, 16.521], [0.333, 4.397, 16.562], [8.735, 0.781, 15.468], [6.5, 5.449, 13.093], [10.49, 1.111, 12.288], [0.847, 1.067, 16.44], [4.496, 7.15, 19.912], [8.634, 8.788, 12.814], [4.676, 4.558, 20.08], [9.364, 8.321, 15.35], [6.468, 9.758, 18.447], [0.259, 1.452, 13.768], [0.863, 4.694, 13.192], [2.899, 1.554, 18.038], [2.171, 4.672, 13.936], [9.363, 1.257, 18.405], [6.464, 4.257, 17.805], [7.842, 0.686, 19.011], [0.887, 9.728, 20.219]]}, "structure_after_r2SCAN": {"cell_angstrom": [10.5, 10.5, 29.0], "elements": "O Si O O O O Si O O O Si O O O Si O O Si O Si O Si O O O Si O Si Si O Si Si O O O O Si O O O O O Si O O O O O Si Si Si Si O O O O O O O O Si O O Si Si Si O O Si O Si O O Hf O Hf Hf Hf Hf O Hf O Hf Hf O O Hf O Hf O Hf O Hf O O Hf O O O Hf O Hf O O O O O O O O O O Hf O O O O O O O O O O O Hf Hf Hf O Hf O O Hf O O O O Hf O Hf O Hf O O O O V V O V O V V O O Be O O O O O O O O O Be O O V O", "tags": "0101000010011010010001010111010000100011110111101101010110111110100100111122112212211212121122221111122122211221212221111222122111121211122221211111111111111111111111111", "positions_angstrom": [[2.121, 7.28, 5.153], [6.552, 8.533, 9.865], [10.264, 1.556, 7.888], [4.685, 9.719, 16.446], [2.691, 8.242, 7.642], [8.355, 8.876, 6.707], [4.831, 10.38, 6.036], [0.05, 10.174, 5.927], [5.772, 3.044, 12.723], [6.27, 8.581, 8.275], [0.687, 0.964, 6.664], [2.8, 8.768, 11.297], [1.529, 2.664, 9.754], [10.127, 7.461, 5.524], [1.38, 8.032, 11.118], [0.096, 8.623, 7.94], [5.405, 4.219, 6.302], [6.054, 5.501, 9.961], [1.073, 3.748, 7.492], [0.381, 2.865, 8.647], [3.674, 9.359, 5.458], [8.816, 4.218, 10.73], [3.021, 3.514, 5.629], [7.997, 9.149, 10.256], [0.8, 4.905, 5.169], [4.512, 3.928, 12.173], [7.22, 7.559, 14.564], [6.279, 3.904, 16.041], [0.868, 6.426, 5.736], [7.435, 4.649, 9.996], [1.425, 3.586, 5.917], [3.498, 0.993, 8.259], [4.831, 1.484, 5.562], [4.603, 10.494, 7.629], [7.342, 3.62, 14.825], [6.742, 6.724, 6.545], [9.913, 8.779, 6.477], [4.023, 2.496, 7.861], [3.353, 0.869, 9.851], [1.61, 1.068, 11.852], [9.33, 0.581, 11.573], [9.791, 5.417, 11.236], [6.857, 8.356, 6.789], [4.937, 4.862, 10.931], [1.069, 7.072, 12.359], [9.646, 3.436, 9.565], [6.48, 6.999, 10.367], [1.055, 6.288, 7.355], [10.592, 5.794, 12.61], [8.701, 7.716, 13.971], [1.317, 7.613, 8.245], [9.144, 9.518, 11.346], [0.813, 2.128, 5.514], [10.633, 9.02, 10.898], [2.126, 0.716, 7.406], [4.883, 7.846, 12.693], [3.856, 4.844, 13.362], [6.137, 9.443, 5.793], [8.366, 3.475, 12.163], [1.49, 7.166, 9.759], [4.321, 9.039, 11.79], [4.199, -0.024, 12.607], [3.406, 2.866, 11.643], [5.452, 5.758, 6.916], [7.13, 3.834, 13.18], [3.242, 7.932, 6.124], [4.287, 6.706, 6.309], [5.341, 9.332, 10.577], [4.372, 2.923, 6.318], [5.309, 5.519, 8.522], [2.498, 1.909, 10.749], [5.55, 5.37, 15.9], [6.743, 6.781, 18.056], [5.566, 6.603, 14.048], [3.22, 3.212, 21.668], [4.97, 4.626, 22.154], [3.216, 2.707, 16.256], [3.183, 3.038, 19.476], [4.97, 9.874, 22.167], [6.724, 5.738, 21.874], [5.062, 0.233, 18.298], [10.219, 3.209, 21.672], [1.47, 4.624, 22.154], [3.113, 8.106, 19.624], [9.605, 7.163, 17.803], [3.22, 0.486, 21.871], [10.298, 8.161, 19.582], [4.969, 8.5, 23.639], [10.475, 3.179, 19.496], [8.466, 3.251, 23.626], [1.446, 0.343, 18.287], [3.058, 9.55, 18.22], [10.221, 1.958, 23.256], [3.219, 8.46, 21.684], [4.966, 3.254, 23.625], [1.471, 9.872, 22.167], [10.13, 3.41, 15.575], [4.984, 9.597, 19.98], [9.957, 4.512, 17.951], [8.395, 5.695, 18.475], [5.199, 2.714, 16.092], [8.472, 4.624, 22.157], [1.469, 6.058, 23.685], [8.423, 4.242, 19.954], [4.97, 0.815, 23.684], [6.717, 3.214, 21.67], [6.717, 8.462, 21.684], [0.553, 6.153, 16.157], [8.609, 9.651, 19.966], [1.47, 0.814, 23.686], [1.473, 3.253, 23.624], [1.445, 7.076, 19.536], [3.22, 7.205, 23.263], [3.67, 7.166, 17.664], [8.475, 6.058, 23.687], [10.22, 0.481, 21.876], [6.722, 0.487, 21.873], [4.002, 7.488, 15.151], [1.458, 3.3, 17.595], [2.226, 4.288, 15.434], [1.526, 4.297, 20.053], [10.221, 5.736, 21.869], [10.218, 8.458, 21.682], [4.97, 6.06, 23.683], [6.698, 8.169, 19.603], [8.468, 9.872, 22.169], [6.72, 1.962, 23.254], [10.641, 9.251, 17.827], [5.0, 5.695, 18.16], [8.133, 1.638, 20.172], [1.514, 1.793, 19.721], [3.221, 1.963, 23.253], [4.937, 1.848, 19.694], [3.219, 5.739, 21.869], [2.029, 9.792, 13.984], [3.098, 1.75, 14.486], [6.609, 2.991, 19.549], [8.47, 0.813, 23.689], [10.222, 7.205, 23.263], [1.47, 8.5, 23.639], [6.722, 7.207, 23.265], [8.464, 7.028, 19.992], [8.465, 8.498, 23.64], [6.9, 1.516, 18.083], [1.765, 8.486, 16.117], [10.252, 1.538, 15.414], [2.718, 0.55, 13.331], [9.436, 6.303, 13.662], [10.674, 7.882, 16.49], [3.777, 4.124, 17.844], [3.541, 8.438, 16.406], [0.66, 4.394, 16.468], [8.909, 0.788, 15.822], [6.707, 5.38, 13.015], [10.533, 1.053, 12.294], [1.148, 1.019, 16.346], [4.912, 7.047, 19.786], [8.768, 8.728, 12.734], [5.13, 4.433, 19.935], [9.65, 8.354, 15.225], [6.891, 9.678, 18.275], [0.119, 1.346, 13.79], [1.042, 4.646, 13.16], [3.298, 1.477, 17.884], [2.369, 4.658, 13.879], [9.835, 1.295, 18.417], [6.855, 4.164, 17.657], [8.269, 0.598, 18.857], [1.352, 9.612, 20.07]]}, "run_times": ["melt and quench of 2 cells with the learned potential PET-MAD, 64 runs (169 atoms): 3,076 to 5,686 s each on 4 vCPUs (AMD EPYC, Intel Xeon).", "r²SCAN relaxation, 127 runs (169 atoms): 107 to 1,197 s each on 16 vCPUs (AMD EPYC, Intel Xeon).", "HSE06 single point, 4 runs (169 atoms): 589 to 665 s each on 16 vCPUs (AMD EPYC)."]}